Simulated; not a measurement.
{"formula": "RbSmHgTe3", "space_group": "Cmcm", "property": "Bader charges", "method": {"name": "r²SCAN+rVV10, with Bader's analysis of the density", "program": "our DFT code", "known_error": "In our tests on ten compounds of lanthanides with 4f in the core, our DFT code's charge on the lanthanide was 0.03 to 0.08 e higher than VASP's, and no other element's differed by more."}, "notes": ["Sites are numbered by element in the order of the structure's list, and are given only where an element's atoms differ by 0.05 e or more.", "A Bader charge is not an oxidation state: in a salt it's usually smaller, and in an alloy it also counts how the atoms share the space.", "Our own script averages the atoms' charges, and gives any maximum of the density on a bond between two like atoms of a non-metal or metalloid to those atoms.", "The values leave out spin–orbit coupling.", "The remaining notes are on the crystal's structure and ground state.", "Sm is calculated as trivalent, with its 4f electrons held in the core, so their moment and levels are left out. Its PAW file is pslibrary's, regenerated with an added f projector that was set by agreement with VASP.", "Sm's empty 4f level may really lie below the conduction band, and narrow the gap.", "The gap in r²SCAN+rVV10 is typically 20 to 30% too narrow, by our tests.", "With spin–orbit coupling a gap in r²SCAN+rVV10 is usually too narrow, so it needn't be nearer the real one than the gap without.", "The ground state's values with spin–orbit coupling are our DFT code's without it, plus the changes that VASP finds in r²SCAN, since our DFT code can't add it with our PAW files that hold 4f electrons in the core."], "caution": "The crystal's structure or ground state is in some doubt; see the notes after the results.", "structure": {"cell": {"a": 4.513, "b": 15.967, "c": 11.821}, "sites": [["Rb", "4c", 0, 0.2466, 0.25], ["Sm", "4a", 0, 0, 0], ["Hg", "4c", 0, 0.5413, 0.25], ["Te", "4c", 0, 0.9272, 0.25], ["Te", "8f", 0, 0.3665, 0.5491]], "relaxed_in": "r²SCAN+rVV10", "starting_structure": "a calculated one from the Open Quantum Materials Database"}, "values": {"mean_charges_e": {"Rb": 0.8, "Sm": 1.78, "Hg": 0.0, "Te": -0.86}, "charges_of_unlike_sites_e": {"Te1": -0.79, "Te2": -0.89}, "mean_basin_volumes_Å3": {"Rb": 29.1, "Sm": 19.9, "Hg": 26.8, "Te": 45.7}}, "ground_state": {"method": "r²SCAN+rVV10", "program": "our DFT code", "energy_above_hull_meV_per_atom": 0, "magnetic_order_without_4f_moments": "none"}, "notes_on_the_results": {"notes": ["The remaining notes are on the crystal's structure and ground state.", "The ground state's band edges weren't searched for again with spin–orbit coupling, so its gap with that may be too wide."]}, "run_times": {"this_property": ["Our DFT code, r²SCAN+rVV10 single point with Bader charges (12 atoms, 120 k-points): 56 s on 4 vCPUs (Intel Xeon)."]}}